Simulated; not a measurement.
{"property": "binding of a point defect to a dislocation", "host": "Si", "host_structure": "diamond-cubic", "dislocation": "Frank partial of vacancy type", "burgers_vector": "1/3⟨111⟩, 3.14 Å long", "line": "⟨110⟩", "fault_plane": "{111}", "form": "5/7 ring, with every atom fourfold (rings as seen along the line), which in r²SCAN lies 0.07 eV/Å above the lowest form found", "defect": "interstitial Si", "series": ["Interstitials at the Frank partial of vacancy type in Si, by defect", "Interstitial Si at the dislocations of Si, by dislocation", "Interstitial Si at the Frank partial of vacancy type in diamond-cubic elements, by host"], "definition": "The defect's energy in the perfect crystal less that at its best place found at the core, each over the same cell without it, so that a positive value means attraction. The defect is defined by the atoms added and removed, and may take any shape. The main value has the Fermi level at the middle of each method's own gap, and on each side the charge that HSE06 makes stable there, among those found. The cores' own bands keep their filling.", "cell": "A periodic cell of 616 atoms, 15.4 Å long along the line, has two straight dislocations of opposite sign, joined by a ribbon of intrinsic stacking fault. Each lies 16 Å from the nearest other, and the cell was strained to cancel its mean stress, except along the line. One dislocation takes the defect.", "method": "Plane-wave PAW DFT in our DFT code, at 0 K, with no vibrations or spin–orbit coupling. Every run has a cutoff of 330 eV (the middle of its fade, and below the program's default for many elements) and Gaussian smearing of 0.01 eV. r²SCAN relaxed the structures, at its own lattice. The values in HSE06 and a dielectric-dependent r²SCAN hybrid (8.5% exact exchange, which is 1/ε∞ in r²SCAN) are single points on those. Each supercell's energy follows our DFT code's search for lower electronic states, magnetic ones included. The reference is a perfect supercell of 576 atoms with the same length along the line. Forces are under 0.02 eV/Å, at the k-point (¼, ¼, ¼). Charged cells have Kumagai and Oba's correction, with r²SCAN's static permittivity (a mean of 11.7), and the two cells are aligned by the potential at the atoms farthest from the cores. A charge counts only where our own test finds its carriers bound to the defect, and not spread through the cell or along a core. A carrier that only a hybrid's own relaxation would trap is missed.", "search": "At the core the learned potential PET-MAD made 96 relaxations, from unlike hollows and other places and from random leaps. At each charge of the main search another learned potential relaxed 76 starts. DFT relaxed 4 structures: the lowest of those. The perfect crystal was searched likewise, with 15 in DFT.", "known_errors": "This kind of calculation missed its small check against measurements. In Si, r²SCAN binds neutral O 44% and neutral B 90% more strongly than measured, and neutral Au 53% more weakly, though measurements average over sites. A weaker check of sites, mostly against images of nitride alloys, passed with 9 of 10: in eight cases in GaN, AlN and diamond (four from one experiment) r²SCAN puts the solute on the observed side of the core, as its size alone would, and in GaN it picks the dislocation that gathers more Al, but not the one that gathers more Mg. Binding energies in other hosts, and the charge levels, are unchecked. In 15 repeats, a cell with 1.8 times the atoms changed r²SCAN's binding by 0.025 eV (3%) on average, and by up to 0.08 eV (20%) for a charged dopant in GaAs. In 5, a longer line changed it by 0.016 eV (1%) on average. In 29 random cases, two searches from different seeds, one twice as wide and neither with exchanges of atoms, gave main values within 0.05 eV in 25. For a vacancy and an interstitial in SiC they differed by 0.6 and 0.7 eV (19 and 66%). In 6 cases the energy at some charge differed by over 0.1 eV, so the other charges and the levels are less sure. On 67 bindings in 14 semiconductors, r²SCAN in VASP differed by 0.024 eV (2%) on average, and at most by 0.18 eV (43%), for Cu in InP. That leaves out five in which VASP ended in another spin state, and those in which it gave no value. In 58 tests of r²SCAN, PBEsol and RPBE on small cells, these settings gave forces within 0.5% of those at 600 eV with the default cores.", "doubts": ["Some of these results are doubtful; see the notes after them."], "charge": {"at_the_core": 0, "in_the_perfect_crystal": 2}, "binding_energy_eV": {"r²SCAN": 2.82, "HSE06": 2.82, "dielectric-dependent r²SCAN hybrid": 2.93}, "agreement": "All find attraction. They span 0.11 eV, or 4% of their mean size.", "by_charge": {"+2": {"r²SCAN at the core": "not calculated", "r²SCAN in the perfect crystal": "a central Si with 10 Si at 2.45–2.79 Å, 0.0 μB"}, "+1": {"r²SCAN at the core": "not calculated", "r²SCAN in the perfect crystal": "a central Si with 7 Si at 2.40–2.79 Å, 1.0 μB"}, "0": {"r²SCAN at the core": "a central Si with 4 Si at 2.31–2.36 Å, 0.0 μB", "r²SCAN in the perfect crystal": "a central Si with 6 Si at 2.37–2.38 Å, 0.0 μB", "binding_eV": {"r²SCAN": 2.93, "HSE06": 3.12}}, "−1": {"r²SCAN at the core": "not calculated", "r²SCAN in the perfect crystal": "4 Si at 1.16–2.15 Å from the defect's middle, 1.0 μB"}, "−2": {"r²SCAN at the core": "not calculated", "r²SCAN in the perfect crystal": "4 Si at 1.20–2.14 Å from the defect's middle, 0.0 μB, and metastable, as freeing carriers to a band gains 0.20 eV"}}, "charge_levels": {"about": "Transitions between the charges that count, in eV above the perfect crystal's valence edge, so with no shallow, hydrogen-like ones. HSE06 has only the charges that r²SCAN makes stable in or near its gap, at the core or in the crystal. The core's are given only within the window in which the clean core stays neutral, as judged by the clean array's bands and by opening a bond to trap two carriers.", "r²SCAN": {"crystal's_gap": 0.77, "in_the_perfect_crystal": {"+2/+1": 0.42, "+1/0": 0.47}, "window": [0.15, 0.54], "at_the_core": "none found", "binding_eV_with_the_Fermi_level_at_the_window's_ends": [2.34, 2.93]}, "HSE06": {"crystal's_gap": 1.15, "in_the_perfect_crystal": {"+2/+1": 0.7, "+1/0": 0.76, "0/−1": 0.96}, "window": [0.17, 0.92], "at_the_core": "none found", "binding_eV_with_the_Fermi_level_at_the_window's_ends": [2.01, 3.12]}}, "by_place": {"about": "r²SCAN's binding at each unlike place that it relaxed, with the charge 0 there and in the perfect crystal.", "columns": ["x from the core's middle (Å)", "y", "the clean site's volume (% over the crystal's)", "nearest atoms", "binding (eV)"], "rows": [[1.2, 1.2, 3.0, "a central Si with 4 Si at 2.31–2.36 Å", 2.93], [1.0, 0.2, 0.8, "a central Si with 4 Si at 2.27–2.32 Å", 2.67], [0.9, -2.2, 3.1, "a central Si with 5 Si at 2.28–2.66 Å", 2.29], [2.0, 1.2, 4.4, "a central Si with 5 Si at 2.27–2.78 Å", 2.16]]}, "structures_in_r²SCAN": {"about": "Of the main states. Atoms are given in Å from the middle of the defect, with z along the line, and at the core y normal to {111}. The crystal's nearest neighbours are 2.36 Å apart. An interstitial's clean site is the six nearest atoms of the clean cell.", "clean_core": {"period_ang": 3.85, "in_7.70_ang_of_line": {"rings_of_3_4_5_or_7_atoms": {"5": 4, "7": 6}, "atoms_without_their_four_usual_neighbours": {}}, "shortest_and_longest_bonds_ang": {"Si–Si": [2.26, 2.56]}, "least_and_greatest_bond_angle_deg": [85, 134]}, "at_the_core": {"ang_from_the_core's_middle": 1.7, "side": "away from the extra half-plane (stretched)", "clean_site's_Voronoi_volume_percent_over_the_crystal's": 3.0, "electron's_potential_energy_at_the_clean_site_over_the_far_atoms'_eV": -0.18, "nearest_atoms": "a central Si with 4 Si at 2.31–2.36 Å", "host_atoms_that_moved_over_0.3_bonds": 1, "moment_added_to_the_cell_muB": 0.0, "atoms": ["Si 0.00 0.00 0.00", "Si 1.44 -1.80 -0.07", "Si 1.19 1.98 0.37", "Si -1.27 -1.50 1.30", "Si -1.88 0.19 -1.42", "Si 0.43 -2.47 -2.11", "Si 0.37 2.80 -1.67", "Si 0.65 -2.52 2.05", "Si -1.93 2.48 -1.54", "Si -2.02 -0.04 2.89", "Si -1.48 -1.39 -3.06", "Si 0.36 2.78 2.39", "Si -1.90 2.26 2.46", "Si 1.38 1.48 -3.52", "Si 3.59 2.21 0.28"]}, "in_the_perfect_crystal": {"nearest_atoms": "a central Si with 10 Si at 2.45–2.79 Å", "host_atoms_that_moved_over_0.3_bonds": 1, "moment_added_to_the_cell_muB": 0.0, "charge_correction_eV": 0.25, "atoms": ["Si 0.00 0.00 0.00", "Si 2.31 0.82 0.00", "Si -0.01 -2.46 0.00", "Si -1.16 0.82 2.00", "Si -1.16 0.82 -2.00", "Si 2.26 -1.60 0.00", "Si -1.14 -1.60 1.96", "Si 1.13 1.61 1.96", "Si -1.14 -1.60 -1.96", "Si 1.13 1.61 -1.96", "Si -2.28 1.61 0.00"]}}, "notes_on_the_results": {"doubts": ["This form of the core is metastable, and its atoms have moved, so part of the binding may be its own fall towards a lower form."]}, "run_times": ["r²SCAN relaxation of the host alone in the dipole's cell, with a search for lower electronic states, in our DFT code (616 atoms): 462 s on 32 vCPUs (AMD EPYC).", "a search of a defect's sites and shapes, with the learned potential PET-MAD, 2 runs (576 to 616 atoms): 265 to 634 s each on 16 vCPUs (AMD EPYC).", "r²SCAN relaxation of the defect in the dipole's cell, with a search for lower electronic states, in our DFT code, 4 runs (617 atoms): 27 to 46 s each on one H100.", "relaxations with a learned potential, and not DFT, 8 runs (577 to 617 atoms): 7 to 22 s each on one shared H100.", "HSE06 single point of the defect in the dipole's cell, with a search for lower electronic states, in our DFT code (617 atoms): 51 s on one H100.", "HSE06 single point of the host alone in the dipole's cell, with a search for lower electronic states, in our DFT code (616 atoms): 51 s on one H200.", "r²SCAN relaxation of carriers that the clean core traps, in the dipole's cell, with a search for lower electronic states, in our DFT code, 2 runs (616 atoms): 401 to 707 s each on 32 vCPUs (AMD EPYC).", "dielectric-dependent r²SCAN hybrid single point of the defect in the dipole's cell, with a search for lower electronic states, in our DFT code (617 atoms): 66 s on one H100.", "dielectric-dependent r²SCAN hybrid single point of the host alone in the dipole's cell, with a search for lower electronic states, in our DFT code (616 atoms): 67 s on one H200.", "r²SCAN relaxation of the host alone in the perfect supercell, with a search for lower electronic states, in our DFT code (576 atoms): 321 s on 32 vCPUs (AMD EPYC).", "r²SCAN relaxation of the defect in the perfect supercell, with a search for lower electronic states, in our DFT code, 15 runs (577 atoms): 322 to 1,169 s each on 32 vCPUs (AMD EPYC).", "HSE06 single point of the defect in the perfect supercell, with a search for lower electronic states, in our DFT code, 3 runs (577 atoms): 41 to 51 s each on one H200.", "HSE06 single point of the host alone in the perfect supercell, with a search for lower electronic states, in our DFT code (576 atoms): 47 s on one H100.", "HSE06 single point of the defect in the perfect supercell, with a search for lower electronic states, in our DFT code, 2 runs (577 atoms): 54 to 70 s each on one H100.", "dielectric-dependent r²SCAN hybrid single point of the defect in the perfect supercell, with a search for lower electronic states, in our DFT code (577 atoms): 63 s on one H100.", "dielectric-dependent r²SCAN hybrid single point of the host alone in the perfect supercell, with a search for lower electronic states, in our DFT code (576 atoms): 56 s on one H200."]}